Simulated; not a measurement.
{"series": "HfO2 with 2n La on cation sites, n Ce on cation sites and n anion vacancies, in a cell of 32 formula units, stress-free", "what_changes": "the number n", "about": "These values are gathered from the members' own records, and the series may have further members that aren't given here. A pair of members is compared in the methods that have both. The methods disagree on it if two put it in opposite orders, each by more than any stated margin, and it's otherwise too close to tell if one is within that margin. Signs are counted likewise. A percentage is null where the mean size is within the margin. Agreement between methods doesn't show that they're right.", "quantities": [{"quantity": "the monoclinic (P2₁/c) phase's energy over the polar phase's, in meV per formula unit", "methods_and_checks": ["DFT, from structures that the learned potential PET-MAD proposed. Each semilocal functional has its own relaxations, and any other method is a single point on those of r²SCAN+rVV10. The nearest checks against measurements follow, for r²SCAN+rVV10. The tetragonal phase's energy over the monoclinic's at 0 K, against the heats of that change in hot HfO2 and ZrO2: 28% too high on 2 values (mark 30%); the change is 98% off. This missed our marks. Whether the dopants with which one lab found a high remanent polarisation (Y, La, Sr, Ba, Nd, Sm and Er) favour polar over monoclinic HfO2, at 6.25%, more than those with a low one (Al, Ga, In, Mg, Co and Ni): 42 of 42 pairs go the right way. This met our marks. The order within either group wasn't tested. Which way HfO2's phases move with more Y, Sr, Ba, Mg or Ce, against experiment: 5 of 6 go the right way. This met our marks. The wrong one is Mg's."], "members": [{"member": "n = 0 (Hf32O64)", "r²SCAN+rVV10": -44.2, "r²SCAN": -61.7, "PBEsol": -60.8, "LDA": -49.6, "HSE06": -69.3, "RPA@r²SCAN": -45.1}, {"member": "n = 1 (Hf29La2CeO63)", "r²SCAN+rVV10": -14.6, "r²SCAN": -29.1, "PBEsol": -28.7, "LDA": -17.2, "HSE06": -35.6}, {"member": "n = 2 (Hf26La4Ce2O62)", "note": "Its own record lists a doubt. The cell that is listed as the polar phase is strongly distorted, and lies 35% of the way to the tetragonal phase.", "r²SCAN": 24.9, "PBEsol": 26.6, "LDA": 42.9, "HSE06": 18.2}]}, {"quantity": "the tetragonal (P4₂/nmc) phase's energy over the polar phase's, in meV per formula unit", "methods_and_checks": ["DFT, from structures that the learned potential PET-MAD proposed. Each semilocal functional has its own relaxations, and any other method is a single point on those of r²SCAN+rVV10. The nearest checks against measurements follow, for r²SCAN+rVV10. The tetragonal phase's energy over the monoclinic's at 0 K, against the heats of that change in hot HfO2 and ZrO2: 28% too high on 2 values (mark 30%); the change is 98% off. This missed our marks. Whether the dopants with which one lab found a high remanent polarisation (Y, La, Sr, Ba, Nd, Sm and Er) favour polar over monoclinic HfO2, at 6.25%, more than those with a low one (Al, Ga, In, Mg, Co and Ni): 42 of 42 pairs go the right way. This met our marks. The order within either group wasn't tested. Which way HfO2's phases move with more Y, Sr, Ba, Mg or Ce, against experiment: 5 of 6 go the right way. This met our marks. The wrong one is Mg's."], "members": [{"member": "n = 0 (Hf32O64)", "r²SCAN+rVV10": 81.3, "r²SCAN": 82.7, "PBEsol": 75.3, "LDA": 68.3, "HSE06": 77.2, "RPA@r²SCAN": 74.4}, {"member": "n = 1 (Hf29La2CeO63)", "note": "Its own record lists a doubt. The cell that is listed as tetragonal is so only on average. It has distorted with the cell's own period, and only 28% of the Hf and Zr that could have eight bonds keep them. An undistorted tetragonal phase would lie higher. In r²SCAN, the tetragonal phase distorted past our own limits for counting it as that phase.", "r²SCAN+rVV10": 7.1, "PBEsol": 4.8, "LDA": -2.5, "HSE06": 8.4}, {"member": "n = 2 (Hf26La4Ce2O62)", "note": "Its own record lists a doubt. The cell that is listed as the polar phase is strongly distorted, and lies 35% of the way to the tetragonal phase. The cell that is listed as tetragonal is so only on average. It has distorted with the cell's own period, and only 36% of the Hf and Zr that could have eight bonds keep them. An undistorted tetragonal phase would lie higher.", "r²SCAN": -5.3, "PBEsol": -6.7, "LDA": -12.3, "HSE06": -3.7}]}, {"quantity": "the polar phase's gap, in eV", "methods_and_checks": ["DFT, from structures that the learned potential PET-MAD proposed. Each semilocal functional has its own relaxations, and any other method is a single point on those of r²SCAN+rVV10. The gap counts a defect's level. The nearest checks against measurements follow. The HSE06 gap, against a film of Hf0.5Zr0.5O2: 6% too high on 1 value (mark 10%). This met our marks."], "members": [{"member": "n = 0 (Hf32O64)", "r²SCAN+rVV10": 4.98, "r²SCAN": 4.98, "PBEsol": 4.38, "LDA": 4.37, "HSE06": 6.14, "G₀W₀@r²SCAN": 6.47}, {"member": "n = 1 (Hf29La2CeO63)", "r²SCAN+rVV10": 2.35, "r²SCAN": 2.3, "PBEsol": 2.07, "LDA": 2.13, "HSE06": 3.98}, {"member": "n = 2 (Hf26La4Ce2O62)", "note": "Its own record lists a doubt. The cell that is listed as the polar phase is strongly distorted, and lies 35% of the way to the tetragonal phase.", "r²SCAN+rVV10": 1.93, "r²SCAN": 1.9, "PBEsol": 1.7, "LDA": 1.73, "HSE06": 3.4}], "agreement": {"margin": 0.03, "all methods": {"on_each_member's_sign": {"agree": 3, "disagree": 0}, "on_each_pair's_order": {"agree": 3, "disagree": 0}}, "r²SCAN against r²SCAN+rVV10": {"on_each_member's_sign": {"agree": 3, "disagree": 0}, "on_each_pair's_order": {"agree": 3, "disagree": 0}, "mean_difference": -0.0267, "mean_absolute_difference_as_percent_of_the_mean_size": 0.9, "mean_absolute_difference_in_changes_between_members_as_percent_of_their_mean_size": 1.6}, "PBEsol against r²SCAN+rVV10": {"on_each_member's_sign": {"agree": 3, "disagree": 0}, "on_each_pair's_order": {"agree": 3, "disagree": 0}, "mean_difference": -0.37, "mean_absolute_difference_as_percent_of_the_mean_size": 12.0, "mean_absolute_difference_in_changes_between_members_as_percent_of_their_mean_size": 12.1}, "LDA against r²SCAN+rVV10": {"on_each_member's_sign": {"agree": 3, "disagree": 0}, "on_each_pair's_order": {"agree": 3, "disagree": 0}, "mean_difference": -0.343, "mean_absolute_difference_as_percent_of_the_mean_size": 11.1, "mean_absolute_difference_in_changes_between_members_as_percent_of_their_mean_size": 13.4}, "HSE06 against r²SCAN+rVV10": {"on_each_member's_sign": {"agree": 3, "disagree": 0}, "on_each_pair's_order": {"agree": 3, "disagree": 0}, "mean_difference": 1.42, "mean_absolute_difference_as_percent_of_the_mean_size": 46.0, "mean_absolute_difference_in_changes_between_members_as_percent_of_their_mean_size": 15.4}}}, {"quantity": "the barrier to uniform reversal by the tetragonal structure, in meV per formula unit", "methods_and_checks": ["DFT, from structures that the learned potential PET-MAD proposed. Each semilocal functional has its own relaxations, and any other method is a single point on those of r²SCAN+rVV10. A barrier is its top over the starting state, so it leaves out the larger climb from any lower structure on the way. Barriers have no measured values. The nearest checks against measurements follow, for r²SCAN+rVV10. The steepest slope of a uniform reversal's energy against its polarisation, on the route where it's least, against the coercive fields along c of (111) HfO2 films with Ce, Y or Zr: 7.7 times as large on 5 values (mark 50%). This missed our marks. Films switch by nuclei and moving walls."], "members": [{"member": "n = 0 (Hf32O64)", "r²SCAN+rVV10": 85.6, "r²SCAN": 84.6, "PBEsol": 79.8, "LDA": 78.9, "HSE06": 80.2, "RPA@r²SCAN": 83.9}, {"member": "n = 1 (Hf29La2CeO63)", "r²SCAN+rVV10": 65.3, "r²SCAN": 64.2, "PBEsol": 59.1, "LDA": 57.9, "HSE06": 60.0}, {"member": "n = 2 (Hf26La4Ce2O62)", "note": "No value, as the reversed state relaxed to a structure nearer to the tetragonal phase."}], "agreement": {"margin": 2.0, "all methods": {"on_each_member's_sign": {"agree": 2, "disagree": 0}, "on_each_pair's_order": {"agree": 1, "disagree": 0}}, "r²SCAN against r²SCAN+rVV10": {"on_each_member's_sign": {"agree": 2, "disagree": 0}, "on_each_pair's_order": {"agree": 1, "disagree": 0}, "mean_difference": -1.05, "mean_absolute_difference_as_percent_of_the_mean_size": 1.4, "mean_absolute_difference_in_changes_between_members_as_percent_of_their_mean_size": 0.5}, "PBEsol against r²SCAN+rVV10": {"on_each_member's_sign": {"agree": 2, "disagree": 0}, "on_each_pair's_order": {"agree": 1, "disagree": 0}, "mean_difference": -6.0, "mean_absolute_difference_as_percent_of_the_mean_size": 8.0, "mean_absolute_difference_in_changes_between_members_as_percent_of_their_mean_size": 2.0}, "LDA against r²SCAN+rVV10": {"on_each_member's_sign": {"agree": 2, "disagree": 0}, "on_each_pair's_order": {"agree": 1, "disagree": 0}, "mean_difference": -7.05, "mean_absolute_difference_as_percent_of_the_mean_size": 9.3, "mean_absolute_difference_in_changes_between_members_as_percent_of_their_mean_size": 3.4}, "HSE06 against r²SCAN+rVV10": {"on_each_member's_sign": {"agree": 2, "disagree": 0}, "on_each_pair's_order": {"agree": 1, "disagree": 0}, "mean_difference": -5.35, "mean_absolute_difference_as_percent_of_the_mean_size": 7.1, "mean_absolute_difference_in_changes_between_members_as_percent_of_their_mean_size": 0.5}}}, {"quantity": "the barrier to uniform reversal across the cation planes, in meV per formula unit", "methods_and_checks": ["DFT, from structures that the learned potential PET-MAD proposed. Each semilocal functional has its own relaxations, and any other method is a single point on those of r²SCAN+rVV10. A barrier is its top over the starting state, so it leaves out the larger climb from any lower structure on the way. Barriers have no measured values. The nearest checks against measurements follow, for r²SCAN+rVV10. The steepest slope of a uniform reversal's energy against its polarisation, on the route where it's least, against the coercive fields along c of (111) HfO2 films with Ce, Y or Zr: 7.7 times as large on 5 values (mark 50%). This missed our marks. Films switch by nuclei and moving walls."], "members": [{"member": "n = 0 (Hf32O64)", "r²SCAN+rVV10": 167.7, "r²SCAN": 182.0, "PBEsol": 170.5, "LDA": 166.2, "HSE06": 200.1, "RPA@r²SCAN": 180.2}, {"member": "n = 1 (Hf29La2CeO63)", "r²SCAN+rVV10": 147.2, "r²SCAN": 158.4, "PBEsol": 147.3, "LDA": 145.0, "HSE06": 174.8}, {"member": "n = 2 (Hf26La4Ce2O62)", "note": "No value, as the reversed state relaxed to a structure nearer to the tetragonal phase."}], "agreement": {"margin": 2.0, "all methods": {"on_each_member's_sign": {"agree": 2, "disagree": 0}, "on_each_pair's_order": {"agree": 1, "disagree": 0}}, "r²SCAN against r²SCAN+rVV10": {"on_each_member's_sign": {"agree": 2, "disagree": 0}, "on_each_pair's_order": {"agree": 1, "disagree": 0}, "mean_difference": 12.8, "mean_absolute_difference_as_percent_of_the_mean_size": 8.1, "mean_absolute_difference_in_changes_between_members_as_percent_of_their_mean_size": 15.1}, "PBEsol against r²SCAN+rVV10": {"on_each_member's_sign": {"agree": 2, "disagree": 0}, "on_each_pair's_order": {"agree": 1, "disagree": 0}, "mean_difference": 1.45, "mean_absolute_difference_as_percent_of_the_mean_size": 0.9, "mean_absolute_difference_in_changes_between_members_as_percent_of_their_mean_size": 13.2}, "LDA against r²SCAN+rVV10": {"on_each_member's_sign": {"agree": 2, "disagree": 0}, "on_each_pair's_order": {"agree": 1, "disagree": 0}, "mean_difference": -1.85, "mean_absolute_difference_as_percent_of_the_mean_size": 1.2, "mean_absolute_difference_in_changes_between_members_as_percent_of_their_mean_size": 3.4}, "HSE06 against r²SCAN+rVV10": {"on_each_member's_sign": {"agree": 2, "disagree": 0}, "on_each_pair's_order": {"agree": 1, "disagree": 0}, "mean_difference": 30.0, "mean_absolute_difference_as_percent_of_the_mean_size": 19.1, "mean_absolute_difference_in_changes_between_members_as_percent_of_their_mean_size": 23.4}}}, {"quantity": "the barrier on the lowest free path found, in meV per formula unit", "methods_and_checks": ["DFT, from structures that the learned potential PET-MAD proposed. Each semilocal functional has its own relaxations, and any other method is a single point on those of r²SCAN+rVV10. A barrier is its top over the starting state, so it leaves out the larger climb from any lower structure on the way. On a free path the rows of atoms needn't reverse in step, so its barrier depends on the cell's size. The main method is r²SCAN+rVV10. The other methods have only the saddle that is highest in the main one. Barriers have no measured values. The nearest checks against measurements follow, for r²SCAN+rVV10. The steepest slope of a uniform reversal's energy against its polarisation, on the route where it's least, against the coercive fields along c of (111) HfO2 films with Ce, Y or Zr: 7.7 times as large on 5 values (mark 50%). This missed our marks. Films switch by nuclei and moving walls."], "members": [{"member": "n = 0 (Hf32O64)", "r²SCAN+rVV10": 60.9, "r²SCAN": 65.4, "PBEsol": 60.0, "LDA": 59.7}, {"member": "n = 1 (Hf29La2CeO63)", "note": "Its own record lists a doubt. r²SCAN+rVV10 found no saddle near the free path's top, which was only relaxed across PET-MAD's path, and wasn't relaxed in other functionals. The free path's top lies at 1.58 eV a cell in PET-MAD and 1.20 in r²SCAN+rVV10, where an atom has moved 1.31 Å from the path. So the search is a poor guide here, and it wasn't tested that this saddle still joins the two states.", "r²SCAN+rVV10": 37.7, "HSE06": 32.4}, {"member": "n = 2 (Hf26La4Ce2O62)", "note": "Not every route had a reversed state to search towards. Its own record lists a doubt. The cell that is listed as the polar phase is strongly distorted, and lies 35% of the way to the tetragonal phase. In LDA no saddle was found near the free path's top, so it has no value there.", "r²SCAN": 19.9, "PBEsol": 17.6, "HSE06": 17.2}]}, {"quantity": "the polarisation that reverses by the tetragonal structure, in μC/cm²", "methods_and_checks": ["DFT, from structures that the learned potential PET-MAD proposed. Each semilocal functional has its own relaxations, and any other method is a single point on those of r²SCAN+rVV10. The nearest checks against measurements follow, for r²SCAN+rVV10. The polarisation by the tetragonal route, against spontaneous ones inferred from Y-doped HfO2 films: 12% off on 3 values (mark 20%). This met our marks. That polarisation, against √3 times the remanent one of (111) HfO2 films with Ce, Y or Zr: 2.1 times as large on 5 values (mark 20%); the changes are 46% off; 2 of 2 go the right way. This missed our marks. A remanent value counts only the part of a film that is polar and switches."], "members": [{"member": "n = 0 (Hf32O64)", "r²SCAN+rVV10": 53.9, "r²SCAN": 52.2, "PBEsol": 54.4, "LDA": 56.9}, {"member": "n = 1 (Hf29La2CeO63)", "r²SCAN+rVV10": 46.4, "r²SCAN": 44.5, "PBEsol": 46.3, "LDA": 48.2}, {"member": "n = 2 (Hf26La4Ce2O62)", "note": "No value, as the reversed state relaxed to a structure nearer to the tetragonal phase."}], "agreement": {"margin": 0.3, "all methods": {"on_each_member's_sign": {"agree": 2, "disagree": 0}, "on_each_pair's_order": {"agree": 1, "disagree": 0}}, "r²SCAN against r²SCAN+rVV10": {"on_each_member's_sign": {"agree": 2, "disagree": 0}, "on_each_pair's_order": {"agree": 1, "disagree": 0}, "mean_difference": -1.8, "mean_absolute_difference_as_percent_of_the_mean_size": 3.6, "mean_absolute_difference_in_changes_between_members_as_percent_of_their_mean_size": 2.7}, "PBEsol against r²SCAN+rVV10": {"on_each_member's_sign": {"agree": 2, "disagree": 0}, "on_each_pair's_order": {"agree": 1, "disagree": 0}, "mean_difference": 0.2, "mean_absolute_difference_as_percent_of_the_mean_size": 0.6, "mean_absolute_difference_in_changes_between_members_as_percent_of_their_mean_size": 8.0}, "LDA against r²SCAN+rVV10": {"on_each_member's_sign": {"agree": 2, "disagree": 0}, "on_each_pair's_order": {"agree": 1, "disagree": 0}, "mean_difference": 2.4, "mean_absolute_difference_as_percent_of_the_mean_size": 4.8, "mean_absolute_difference_in_changes_between_members_as_percent_of_their_mean_size": 16.0}}}, {"quantity": "the polarisation that reverses across the cation planes, in μC/cm²", "methods_and_checks": ["DFT, from structures that the learned potential PET-MAD proposed. Each semilocal functional has its own relaxations, and any other method is a single point on those of r²SCAN+rVV10. The nearest checks against measurements follow, for r²SCAN+rVV10. The polarisation by the tetragonal route, against spontaneous ones inferred from Y-doped HfO2 films: 12% off on 3 values (mark 20%). This met our marks. That polarisation, against √3 times the remanent one of (111) HfO2 films with Ce, Y or Zr: 2.1 times as large on 5 values (mark 20%); the changes are 46% off; 2 of 2 go the right way. This missed our marks. A remanent value counts only the part of a film that is polar and switches."], "members": [{"member": "n = 0 (Hf32O64)", "r²SCAN+rVV10": 68.2, "r²SCAN": 69.3, "PBEsol": 67.7, "LDA": 67.4}, {"member": "n = 1 (Hf29La2CeO63)", "r²SCAN+rVV10": 68.8, "r²SCAN": 69.9, "PBEsol": 69.0, "LDA": 69.0}, {"member": "n = 2 (Hf26La4Ce2O62)", "note": "No value, as the reversed state relaxed to a structure nearer to the tetragonal phase."}], "agreement": {"margin": 0.3, "all methods": {"on_each_member's_sign": {"agree": 2, "disagree": 0}, "on_each_pair's_order": {"agree": 1, "disagree": 0}}, "r²SCAN against r²SCAN+rVV10": {"on_each_member's_sign": {"agree": 2, "disagree": 0}, "on_each_pair's_order": {"agree": 1, "disagree": 0}, "mean_difference": 1.1, "mean_absolute_difference_as_percent_of_the_mean_size": 1.6, "mean_absolute_difference_in_changes_between_members_as_percent_of_their_mean_size": 0.0}, "PBEsol against r²SCAN+rVV10": {"on_each_member's_sign": {"agree": 2, "disagree": 0}, "on_each_pair's_order": {"agree": 1, "disagree": 0}, "mean_difference": -0.15, "mean_absolute_difference_as_percent_of_the_mean_size": 0.5, "mean_absolute_difference_in_changes_between_members_as_percent_of_their_mean_size": 116.7}, "LDA against r²SCAN+rVV10": {"on_each_member's_sign": {"agree": 2, "disagree": 0}, "on_each_pair's_order": {"agree": 1, "disagree": 0}, "mean_difference": -0.3, "mean_absolute_difference_as_percent_of_the_mean_size": 0.7, "mean_absolute_difference_in_changes_between_members_as_percent_of_their_mean_size": 166.7}}}]}